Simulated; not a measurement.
{"formula": "K3SbS4", "space_group": "Cmc2_1", "property": "the optical frequencies, with the atoms that move in each", "method": {"name": "lattice dynamics at Γ, starting from the crystal as relaxed in MS2", "program": "VASP 6.6.1", "run_in": "MS2", "as_run": ["VASP calculated the vibrations at Γ from displacements in MS2, for the relaxed crystal."], "in_general": "The harmonic frequencies at the zone centre of the primitive cell are calculated in the ground state's own method and magnetic order, for a metal or an insulator. They leave out the longitudinal shift, anharmonicity and the rest of the zone, so they can't show that a crystal is stable. Against 15 or more crystals' measurements, r²SCAN's and HSE06's highest frequency was typically 2 or 3% off, more if soft. Our DFT code gives the force constants, or VASP the forces on displaced atoms, from which our own scripts take them. The scripts impose the crystal's symmetry and the acoustic sum rule, and find the modes."}, "notes": ["VASP calculated the vibrations at Γ from displacements in MS2, for the relaxed crystal."], "caution": "Some of these results are doubtful; see the notes after them.", "values": {"lowest_optical_vibration_at_Γ_in_cm⁻¹": 10, "highest_vibration_at_Γ_without_the_longitudinal_shift_in_cm⁻¹": 378}, "structure": {"cell": {"a": 10.717, "b": 11.386, "c": 7.72}, "sites": [["K", "4a", 0, 0.1987, 0], ["K", "8b", 0.2206, 0.4664, 0.0077], ["Sb", "4a", 0, 0.2555, 0.5009], ["S", "4a", 0, 0.0717, 0.3602], ["S", "4a", 0, 0.4077, 0.2934], ["S", "8b", 0.1789, 0.2723, 0.6757]], "relaxed_in": "MS2", "starting_structure": "a measured one from the Crystallography Open Database"}, "notes_on_the_results": {"notes": ["Optical vibrations at Γ in cm⁻¹, each with the element that has the largest share of its kinetic energy: 10 (73% K), 49 (54% K), 51 (84% K), 54 (45% Sb), 57 (82% K), 58 (41% Sb), 62 (48% K), 79 (80% K), 81 (76% K), 86 (57% K), 87 (57% K), 96 (54% K), 101 (83% K), 109 (87% K), 114 (79% K), 118 (56% S), 120 (83% S), 122 (48% S), 130 (72% K), 132 (46% K), 136 (78% K), 136 (50% S), 137 (78% K), 137 (56% K), 141 (52% K), 143 (76% K), 148 (51% K), 171 (95% S), 172 (96% S), 174 (95% S), 175 (99% S), 186 (75% S), 187 (77% S), 187 (76% S), 191 (85% S), 193 (79% S), 194 (81% S), 350 (100% S), 350 (100% S), 363 (76% S), 366 (76% S), 369 (76% S), 373 (73% S), 375 (73% S), 378 (72% S). In a polar crystal these are the transverse frequencies.", "The lowest frequency is too near zero to tell whether the crystal would distort, since for such a vibration a real one under 20 cm⁻¹ can't be told from an imaginary one.", "Each element's frequency in cm⁻¹, if one of its atoms moved in every primitive cell, all in step, with the other atoms held, as a root mean square over sites and directions: K 109, Sb 206 and S 227. The root mean square of all the frequencies at Γ, with the three acoustic ones as zero, is 189 cm⁻¹."], "on_the_method": {"caveats": ["The lowest frequency is too near zero to tell whether the crystal would distort, since for such a vibration a real one under 20 cm⁻¹ can't be told from an imaginary one."]}}, "run_times": {"this_calculation": ["VASP, MS2 forces in one displaced cell for Γ phonons, 28 runs (16 atoms, 32 k-points): 2.6 to 4.4 min each on 16 vCPUs, summing to 1.7 h."]}}